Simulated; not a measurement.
{"formula": "Li2Ba2SbP", "space_group": "P-6m2", "property": "band gap", "method": {"name": "HSE06, without phonons or spin–orbit coupling, but for the values that name the coupling", "program": "dft", "known_error": "In our tests on 150 semiconductors to which it gave 1 to 4 eV, HSE06 missed the measured gap by 0.3 eV on average, and was up to about 1 eV too narrow in ionic ones."}, "notes": ["The change that spin–orbit coupling makes to the gap is from HSE06 made self-consistent with it.", "In our tests on 16 gaps under 4 eV, HSE06 with the coupling was 0.2 eV narrower than measured on average, and it can be 1 eV narrower in an ionic crystal."], "structure": {"cell": {"a": 4.709, "c": 8.895}, "sites": [["Li", "1a", 0, 0, 0], ["Li", "1d", "1/3", "2/3", 0.5], ["Ba", "2i", "2/3", "1/3", 0.2367], ["Sb", "1b", 0, 0, 0.5], ["P", "1c", "1/3", "2/3", 0]], "relaxed_in": "r²SCAN+rVV10", "starting_structure": "a calculated one from the Open Quantum Materials Database"}, "values": {"band_gap_eV": 1.33, "gap_type": "indirect", "valence_top_at": "Γ", "conduction_bottom_at": "M", "least_direct_gap_eV": 1.41, "least_direct_gap_at": "Γ", "band_gap_with_spin_orbit_eV": 1.16, "least_direct_gap_with_spin_orbit_eV": 1.23}, "ground_state": {"method": "r²SCAN+rVV10", "program": "dft", "energy_above_hull_meV_per_atom": 27, "band_gap_eV": 1.07, "band_gap_with_spin_orbit_eV": 0.92, "magnetic_order": "none"}, "run_times": {"this_property": ["HSE06 single point with band energies (6 atoms, 108 k-points, bands at 2 k-points): 16 s on 16 vCPUs (Intel Xeon).", "HSE06 single point (6 atoms, 32 k-points): 7 s on 16 vCPUs (Intel Xeon).", "HSE06+SOC single point (6 atoms, 32 k-points): 46 s on 16 vCPUs (Intel Xeon).", "Together these used 18 vCPU-minutes."]}}